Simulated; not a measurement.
{"formula": "SrW2O6", "space_group": "C2/m", "property": "surface energy and band edges", "of": {"face": "(1 1 1)", "termination": "2 O, with W at 0.52 Å beneath it as cut"}, "method": {"name": "r²SCAN+U (U = 3 eV on W) on a slab, with HSE06 for the band edges that are marked so", "program": "dft", "known_error": "Magnets with a gap are untested, and on ten faces of other crystals ionisation energies were on average 0.8 eV too low in r²SCAN and 0.4 eV off in HSE06, and up to 1.7 and 1.1 too low. No slab in those tests had a U."}, "notes": ["Those differ slightly, which adds to the error of any difference between the runs, and can by itself fail a check.", "The slab was started in the crystal's magnetic order, and no other was tried at the face.", "The band edges are the crystal's own, and leave out the face's states in the gap.", "The moments are sizes, for each element's outermost atoms, however deep those lie. Each is within a sphere whose radius is about 0.4 of its atom's shortest bond, so a change in that bond at the face changes the value by that alone.", "The cut breaks 5.2 Sr–O (2.56 Å) and 5.2 W–O (1.89 Å) bonds per nm², for the two new faces together.", "The slab is bare and stoichiometric. A learned potential (PET-OMat) chose its cut and starting positions, from which r²SCAN+U relaxed it, with its middle held. A reconstruction may have been missed.", "The values leave out spin–orbit coupling.", "The remaining notes are on the crystal's structure and ground state.", "The gap in r²SCAN+U may be too narrow, but a U on Mo or W can also open a gap in a crystal that is really a metal.", "The magnetic orders were compared without spin–orbit coupling, which is strong on W, and can change which is lowest.", "r²SCAN+U can choose the wrong magnetic order, or give one to a crystal that really has none.", "A U can give moments to a compound with one d electron that really has none, as it does the metal SrVO₃, and VO₂, whose ions really pair."], "caution": "Some of these results are doubtful; see the notes after them.", "values": {"surface_energy_J_per_m2": 0.62, "ionisation_energy_eV": 5.16, "electron_affinity_eV": 3.24, "ionisation_energy_hse06_eV": 4.92, "electron_affinity_hse06_eV": 3.08, "gap_at_face_eV": 1.68, "filled_surface_states_above_valence_top_eV": 0.24, "tensile_surface_stress_averaged_over_directions_N_per_m": 1.2, "outer_atoms_move_out_from_slab_middle_A": {"O": {"least": -0.12, "greatest": 0.07}}, "moment_within_spheres_of_topmost_atoms_μB": {"W": 0.35}, "their_moment_within_spheres_in_the_crystal_μB": {"W": 0.45}}, "structure": {"cell": {"a": 5.118, "b": 9.613, "c": 5.268, "beta": 92.09}, "sites": [["Sr", "2a", 0, 0, 0], ["W", "4h", 0, 0.3416, 0.5], ["O", "4i", 0.3828, 0, 0.7075], ["O", "8j", 0.191, 0.1863, 0.2993]], "relaxed_in": "r²SCAN+U (U = 3 eV on W)", "starting_structure": "a calculated one from the Alexandria database", "slab": {"atoms": 54, "thickness_A": 20.2, "surface_cell": {"a": 5.45, "b": 7.48, "gamma": 109.5}}}, "ground_state": {"method": "r²SCAN+U", "program": "dft", "energy_above_hull_meV_per_atom": 80, "magnetic_order": "ferromagnetic", "kind_of_order_is_decided_in_this_method": false}, "notes_on_the_results": {"notes": ["In HSE06 the crystal and the slab may have their open shells in different states, so its band edges are less sure.", "In the slab's middle, the orbitals that have a U started from the crystal's own filling. Near its faces they went on from a thinner slab's, which had started from that too. The free atoms were slightly shaken. Some or all of the outer W ions ended in another filling than the crystal's. The outer ions' other fillings weren't searched, and one may lie lower.", "The remaining notes are on the crystal's structure and ground state.", "Started from a learned potential's guess instead, DFT relaxes the crystal into another form, with space group C2/m and 14.03 Å³ per atom, which is 4 meV per atom lower.", "The magnetic order is undecided, since the lowest states are too close to rank with confidence.", "The gap depends on the order: in r²SCAN+U and on the same k-points, another state, with opposed spins and no net moment, has a gap that is 0.14 eV wider.", "A U works against bonds between atoms of Mo or W, and favours moments in their place: in our tests with r²SCAN, it removed the pairs of MoO₂'s measured structure, and took the real La₂Mo₂O₇ from 9 to 67 meV per atom above the hull. Here such atoms have moments and lie near enough to bond, so those moments, the structure and any gap may be false, and the crystal may seem more stable than it is."]}, "run_times": {"this_property": ["The learned potential PET-OMat, first guess at the structure, which DFT may not use (9 atoms): 10 s on 4 vCPUs (AMD EPYC).", "The learned potential PET-OMat, screening and relaxations of candidate slabs, 3 runs (at most 96 atoms): from 60 s (1 face) to 5.8 min (13 faces) on 16 vCPUs (Intel Xeon), summing to 8.3 min.", "r²SCAN+U relaxation in a fixed cell, 9 runs (spin-polarised): from 12 s (9 atoms, 84 k-points, 7 steps) to 4.2 min (27 atoms, 12 k-points, cell with vacuum, 11 steps) on 16 vCPUs (AMD EPYC), summing to 14 min.", "r²SCAN+U single point, 2 runs (9 atoms, spin-polarised): 11 s (84 k-points) and 15 s (96 k-points) on 4 vCPUs (AMD EPYC).", "r²SCAN+U single point, 10 runs (spin-polarised): from 15 s (27 atoms, 6 k-points, cell with vacuum) to 70 s (54 atoms, 12 k-points, cell with vacuum) on 16 vCPUs (AMD EPYC), summing to 6.7 min.", "r²SCAN+U single point with band energies, 3 runs (12 k-points, spin-polarised, cell with vacuum): from 2.9 min (45 atoms, bands at 29 k-points) to 3.5 min (54 atoms, bands at 29 k-points) on 16 vCPUs (AMD EPYC), summing to 9.8 min.", "r²SCAN+U single point with band energies (9 atoms, 4×4×4 k-mesh, bands at 1 k-point, spin-polarised): 11 s on 4 vCPUs (AMD EPYC).", "HSE06 single point with band energies (9 atoms, 4×4×4 k-mesh, bands at 3 k-points, spin-polarised): 20 s on 16 vCPUs (AMD EPYC).", "PBEsol+U single point, 2 runs (9 atoms, 3×3×3 k-mesh, spin-polarised): 3 to 4 s each on 4 vCPUs (Intel Xeon 6975P-C).", "PBEsol+U search for the lowest filling of the orbitals (9 atoms, 3×3×3 k-mesh, spin-polarised, light settings): 25 s on 4 vCPUs (Intel Xeon 6975P-C).", "HSE06 single point with band energies (9 atoms, 4×4×4 k-mesh, bands at 3 k-points, spin-polarised): 62 s on 16 vCPUs (Intel Xeon).", "HSE06 single point, 3 runs (6 k-points, spin-polarised, cell with vacuum): from 13 min (27 atoms) to 26 min (36 atoms) on 16 vCPUs (AMD EPYC), summing to 58 min.", "Together these used 26 vCPU-hours.", "These runs were for 3 cuts of its faces together."]}}